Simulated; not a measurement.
{"formula": "Pd2Au6Al", "space_group": "C2/m", "property": "orbital make-up of the electronic states", "method": {"name": "r²SCAN, with Löwdin's projections of the states", "program": "our DFT code", "known_error": "In our tests on 61 crystals, our DFT code and VASP agreed within 0.05 eV on a centre and 1 point on a share nine times in ten, but another choice of orbitals often changes a share by 10 to 60% of itself, and typically moves a centre by 0.1 eV, or by 0.3 for an early metal's d and 0.7 for a metal's p."}, "notes": ["Our DFT code projects the states on free atoms' orbitals, made orthogonal by Löwdin's method, and our own script averages over energy, so counts and shares are approximate.", "A shell's centre is the mean energy of the middle 80% of its filled states, over all its element's atoms, and its marks are the means around their 10% and 90% points. Its count includes its share of the bonds, so a formally empty shell has one too.", "Energies are from the Fermi level, and states are counted down to −12 eV, or −17 for Al 3p. A shell may have gaps between its marks, so its centre is a mean and needn't be a level. Weight in a distant band can pull a mark far out, and the centre too.", "Densities of states are of both spins, and are converged to about 5%, except beside narrow peaks and in dips. Those at the Fermi level are averaged over about 0.1 eV, so beside a steep edge they take in its tail.", "These states are calculated without spin–orbit coupling, which would split Au 5d."], "caution": "Some of these results are doubtful; see the notes after them.", "structure": {"cell": {"a": 14.281, "b": 2.955, "c": 7.159, "beta": 99.77}, "sites": [["Pd", "4i", 0.4523, 0, 0.7164], ["Au", "4i", 0.1049, 0, 0.6257], ["Au", "4i", 0.2211, 0, 0.3239], ["Au", "4i", 0.3437, 0, 0.0222], ["Al", "2a", 0, 0, 0]], "relaxed_in": "r²SCAN", "starting_structure": "a calculated one from the Alexandria database"}, "values": {"filled_shells": {"Pd 4d": {"electrons_per_atom": 9.4, "centre_eV": -2.96, "lower_mark_eV": -5.4, "upper_mark_eV": -1.4}, "Au 5d": {"electrons_per_atom": 9.7, "centre_eV": -4.37, "lower_mark_eV": -6.3, "upper_mark_eV": -2.2}, "Al 3p": {"electrons_per_atom": 2.2, "centre_eV": -4.58, "lower_mark_eV": -7.8, "upper_mark_eV": -0.7}}, "states_at_the_fermi_level_per_eV_per_atom": 0.31, "mean_states_per_eV_per_atom_in_ranges_from_the_fermi_level": {"−1.5 to 0 eV": 0.41, "−0.3 to 0 eV": 0.31, "0 to 0.3 eV": 0.3, "0 to 1.5 eV": 0.28}, "shares_at_the_fermi_level_percent": {"Au 5d": 20, "Pd 4d": 19, "Al 3p": 14, "the rest": 46}, "states_at_the_fermi_level_per_eV_per_atom_of_its_element": {"Pd 4d": 0.27, "Au 5d": 0.094, "Al 3p": 0.38}}, "ground_state": {"method": "r²SCAN", "program": "our DFT code", "energy_above_hull_meV_per_atom": 49, "magnetic_order": "none"}, "notes_on_the_results": {"notes": ["Within 1.5 eV of the Fermi level the density of states, per eV and atom and averaged over about 0.1 eV, is highest (0.88) at the lower end of that range. Within 1.5 eV of the Fermi level it is lowest (0.25) at +1.05 eV.", "The rest of the states lies in shells that aren't named, such as most elements' outer s, or in no orbital, as between the atoms. At the Fermi level it is so large that the named shells are a poor description. Most metals' empty p shells aren't projected on, so their neighbours' counts and shares take in part of that weight."]}, "run_times": {"this_property": ["Our DFT code, r²SCAN single point with density of states (9 atoms, 720 k-points, 5,290-point k-mesh for the density of states): 80 s on 16 vCPUs (AMD EPYC)."]}}